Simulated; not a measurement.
{"formula": "YNiAl", "space_group": "P-62m", "property": "relaxed structure and ground state", "method": {"name": "rVV10", "program": "VASP 6.6.1", "in_general": "The crystal is relaxed with density functional theory in VASP, a plane-wave PAW code, using rVV10, a nonlocal van der Waals functional, with spin. DFT starts from a learned potential's guess (PET-MAD or PET-OMat) where that lies near the starting structure, and from the starting structure too where the guess goes far. A few collinear magnetic orders are tried wherever a moment survives, and the relaxation keeps the starting symmetry unless such an order lowers it. All this is at 0 K, for perfectly ordered crystals, without zero-point energy, spin–orbit coupling or a Hubbard U. VASP gives the energies, forces and stresses, and our own optimiser moves the atoms and the cell, with the stress corrected for the finite cutoff."}, "values": {"volume_Å3_per_atom": 18.43, "density_g_per_cm3": 5.24, "formation_energy_eV_per_atom": -0.604, "band_gap_eV": 0.0, "magnetic_order": "none"}, "structure": {"cell": {"a": 6.977, "c": 3.936}, "sites": [["Y", "3f", 0.4155, 0, 0], ["Ni", "1a", 0, 0, 0], ["Ni", "2d", "1/3", "2/3", 0.5], ["Al", "3g", 0.7652, 0, 0.5]], "relaxed_in": "rVV10", "starting_structure": "a calculated one from the Materials Project", "before_relaxation": {"space_group": "P-62m", "cell": {"a": 6.938, "c": 3.888}, "sites": [["Y", "3f", 0.417, 0, 0], ["Ni", "1a", 0, 0, 0], ["Ni", "2d", "1/3", "2/3", 0.5], ["Al", "3g", 0.7675, 0, 0.5]]}}, "notes_on_the_results": {"notes": ["Relaxed YNiAl: space group P-62m, 9 atoms in the primitive cell, 18.43 Å³ per atom, 5.24 g/cm³", "Neighbours: Y has 5 Ni (4 at 2.88 and 1 at 2.90 Å), 6 Al (2 at 3.13 and 4 at 3.20 Å) and 4 Y at 3.63 Å. Ni1 has 6 Al at 2.56 Å and 3 Y at 2.90 Å. Ni2 has 3 Al at 2.73 Å and 6 Y at 2.88 Å. Al has 4 Ni (2 at 2.56 and 2 at 2.73 Å), 2 Al at 2.84 Å and 6 Y (2 at 3.13 and 4 at 3.20 Å). The shortest Ni–Ni distance is 3.94 Å.", "Formation energy: −0.604 eV per atom, from hcp Y (space group P6_3/mmc), ferromagnetic fcc Ni (space group Fm-3m) and fcc Al (space group Fm-3m).", "Magnetism: no moments. No lower state came from starting with parallel or opposed spins.", "Band gap (rVV10): none, so it is a metal. The density of states at the Fermi level, averaged over about 0.1 eV, is 0.84 per eV per atom."]}, "run_times": {"this_calculation": ["VASP, rVV10 single point, 14 runs (9 atoms): from 75 s (200 k-points, light settings) to 4.5 min (200 k-points, spin-polarised, light settings) on 16 vCPUs, summing to 37 min.", "VASP, rVV10 single point, 4 runs (18 atoms, spin-polarised, light settings): from 7.2 min (100 k-points) to 10 min (144 k-points) on 32 vCPUs, summing to 35 min.", "The learned potential PET-OMat, finite-difference Hessian to precondition DFT's relaxation, 2 runs (9 atoms): 8 to 11 s each on 4 vCPUs (AMD EPYC).", "VASP, rVV10 relaxation, 2 runs (9 atoms, 5 steps): 7.8 min (200 k-points) and 13 min (360 k-points) on 16 vCPUs (AMD EPYC).", "VASP, rVV10 single point with band energies (9 atoms, 360 k-points, bands at 88 k-points): 2.6 min on 16 vCPUs (AMD EPYC).", "Together these used 35 vCPU-hours."]}}